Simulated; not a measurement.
{"formula": "Cs2LiLuBi2", "space_group": "Ibam", "property": "orbital make-up of the electronic states", "method": {"name": "r²SCAN+rVV10, with Löwdin's projections of the states", "program": "our DFT code", "known_error": "In our tests on 61 crystals, our DFT code and VASP agreed within 0.05 eV on a centre and 1 point on a share nine times in ten, but another choice of orbitals often changes a share by 10 to 60% of itself, and typically moves a centre by 0.1 eV, or by 0.3 for an early metal's d and 0.7 for a metal's p."}, "notes": ["Our DFT code projects the states on free atoms' orbitals, made orthogonal by Löwdin's method, and our own script averages over energy, so counts and shares are approximate.", "A shell's centre is the mean energy of the middle 80% of its filled states, over all its element's atoms, and its marks are the means around their 10% and 90% points. Its count includes its share of the bonds, so a formally empty shell has one too.", "Energies are from the valence-band top, and states are counted down to −12 eV, or −17 for Cs 5p, Lu 5d, Bi 6s and Bi 6p. A shell may have gaps between its marks, so its centre is a mean and needn't be a level. Weight in a distant band can pull a mark far out, and the centre too.", "The shares of the highest filled and the lowest empty state are means over any states that are degenerate with them. Those within 0.3 eV can differ, since a flatter band nearby can outweigh that state.", "The rest of the states lies in shells that aren't named, such as most elements' outer s, or in no orbital, as between the atoms. At the lowest empty state it is so large that the named shells are a poor description. Most metals' empty p shells aren't projected on, so their neighbours' counts and shares take in part of that weight.", "The empty d shell of Cs isn't projected on, so the other atoms' shares take in part of that weight.", "The d shell of Lu is wide enough to take in part of the neighbours' states, so its weight in the filled states can be too high.", "r²SCAN puts Lu's filled 4f levels too high, so their centre is too shallow.", "These states are calculated without spin–orbit coupling, which would split Bi 6p, Cs 5p and Lu 4f.", "The remaining notes are on the crystal's structure and ground state.", "Without spin–orbit coupling, the gap in r²SCAN+rVV10 of a compound of Pb, Bi or Po can be far wider than the real one, as it is in PbTe and Bi₂Te₃.", "With spin–orbit coupling a gap in r²SCAN+rVV10 is usually too narrow, so it needn't be nearer the real one than the gap without."], "values": {"filled_shells": {"Cs 5p": {"electrons_per_atom": 6.0, "centre_eV": -9.58, "lower_mark_eV": -10.1, "upper_mark_eV": -9.3}, "Lu 5d": {"electrons_per_atom": 1.9, "centre_eV": null, "lower_mark_eV": null, "upper_mark_eV": -0.6}, "Lu 4f": {"electrons_per_atom": 14.0, "centre_eV": -5.13, "lower_mark_eV": -5.2, "upper_mark_eV": -5.1}, "Bi 6s": {"electrons_per_atom": 1.7, "centre_eV": -9.83, "lower_mark_eV": -10.4, "upper_mark_eV": -8.8}, "Bi 6p": {"electrons_per_atom": 4.4, "centre_eV": -1.18, "lower_mark_eV": -2.4, "upper_mark_eV": -0.6}}, "shares_within_0.3_eV_of_the_valence_band_top_percent": {"Bi 6p": 87, "Lu 5d": 6, "the rest": 7}, "shares_within_0.3_eV_of_the_conduction_band_bottom_percent": {"Lu 5d": 62, "Bi 6p": 5, "Bi 6s": 2, "the rest": 31}, "shares_of_the_highest_filled_state_percent": {"Bi 6p": 93, "the rest": 6}, "shares_of_the_lowest_empty_state_percent": {"Lu 5d": 42, "the rest": 58}}, "structure": {"cell": {"a": 7.35, "b": 17.489, "c": 7.389}, "sites": [["Cs", "8j", 0.2232, 0.1791, 0], ["Li", "4a", 0, 0, 0.25], ["Lu", "4b", 0.5, 0, 0.25], ["Bi", "8j", 0.2438, 0.4094, 0]], "relaxed_in": "r²SCAN+rVV10", "starting_structure": "a guess, made by putting other elements into another crystal's structure, and relaxing or resizing it with learned potentials"}, "ground_state": {"method": "r²SCAN+rVV10", "program": "our DFT code", "energy_above_hull_meV_per_atom": 0, "magnetic_order": "none"}, "notes_on_the_results": {"notes": ["Part of Lu 5d lies far down, among the s bands, which pull its lower mark down to −8.3 eV, and can pull its centre too, which comes out at −1.75 eV, so neither is given as a value.", "The highest energy at which Cs 5p holds most of the states is −9.17 eV, and the next band begins 4.00 eV above that."]}, "run_times": {"this_property": ["Our DFT code, r²SCAN+rVV10 single point with density of states (12 atoms, 4×4×4 k-mesh, 8×8×8 k-mesh for the density of states): 62 s on 16 vCPUs (Intel Xeon)."]}}